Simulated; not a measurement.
{"formula": "MgCdZn2Se4", "space_group": "I-42m", "property": "point defect", "of": {"defect": "Mg on Zn's site"}, "method": {"name": "DD-RSH-CAM supercell at one k-point, with the atoms held where r²SCAN+rVV10 left them after a search in PBEsol, and corrected for its size", "program": "VASP 6.6.1, with our DFT code for the band gap and the permittivities, and pydefect 0.10.1 for the correction"}, "notes": ["Charges from +2 to −2 were calculated, in a supercell of 48 atoms whose images lie 10.9 Å apart. There, at one mean-value k-point, away from Γ, VASP relaxed 15 defect structures with PBEsol, and then, with r²SCAN+rVV10, the best at each charge that the defect held. A relaxation stops, often at its first step in the second functional, once it is predicted to gain under 4 meV more in the first or 8 meV in the second, and that gain is counted. One that runs out of steps may have up to 50 meV left. The size correction (after Kumagai and Oba) uses a static permittivity of 8.7 to 8.8 by axis.", "An electron that might trap itself beside it wasn't sought. Only the nearest neighbours are listed, so longer bonds may be left out.", "The remaining notes are on the crystal's structure and ground state.", "The gap in r²SCAN+rVV10 is typically 20 to 30% too narrow, by our tests."], "caution": "Some of these results are doubtful; see the notes after them.", "structure": {"cell": {"a": 5.795, "c": 11.774}, "sites": [["Mg", "2a", 0, 0, 0], ["Cd", "2b", 0, 0, 0.5], ["Zn", "4d", 0, 0.5, 0.25], ["Se", "8i", 0.2438, 0.2438, 0.1343]], "relaxed_in": "r²SCAN+rVV10", "starting_structure": "a calculated one from the Alexandria database"}, "values": {"host_band_gap_eV": 3.09, "stable_charges": [0], "transition_levels": []}, "ground_state": {"method": "r²SCAN+rVV10", "program": "our DFT code", "energy_above_hull_meV_per_atom": 22, "magnetic_order": "none"}, "notes_on_the_results": {"notes": ["VASP then ran DD-RSH-CAM on two of the defect's structures and on the perfect cell, with the atoms held. Those are the states that were stable in r²SCAN or might become so, and the hybrid hasn't tested any other charge. The valence-band top is the perfect cell's highest level, moved by r²SCAN's step from its k-point to the true top, and the gap of 3.1 eV is DD-RSH-CAM's by our DFT code. DD-RSH-CAM's share of exact exchange falls from 100% at short range to 17% at long range, which is the inverse of the crystal's electronic permittivity, and is half way between at 0.4 Å.", "The defect is neutral at every Fermi level, with no level found in the gap. No positive state was found to be stable in the gap (though the crossing (+2/0) lies only 0.20 eV inside the valence band). No negative state was found to be stable in the gap.", "Counting from the valence-band top, the study from r²SCAN+rVV10's energies, in HSE06's gap of 2.4 eV, has no level in the gap.", "At a charge of 0, it has 4 Se at 2.56 Å, where Zn had 4 Se at 2.46 Å.", "At a charge of +2, DD-RSH-CAM leaves a force of 0.8 eV/Å, net of any in the perfect cell, on an atom of a localised state that misses being stable by 0.39 eV, so that state might gain up to some tenths of an eV by relaxing."], "on_the_method": {"known_error": "This sort of defect wasn't checked systematically, but donors' levels deeper than 0.1 eV were 0.4 eV from measured ones on average, and anion vacancies' 0.2 eV."}}, "run_times": {"this_property": ["Our DFT code, r²SCAN DFPT permittivity and Born charges with their ground state (8 atoms, 75 k-points, further k-points of its own for the field's response): 64 s on 4 vCPUs (AMD EPYC).", "Our DFT code, RPA@r²SCAN dielectric matrix at one q-point with its ground state (8 atoms, 4 k-points, 825 empty bands, 150 eV screening cutoff): 9 s on 16 vCPUs (AMD EPYC).", "Our DFT code, DD-RSH-CAM single point (8 atoms, 75 k-points): 37 s on 16 vCPUs (AMD EPYC).", "Our DFT code, DD-RSH-CAM's screened stand-in single point with band energies (8 atoms, 75 k-points, bands at 1 k-point): 46 s on 16 vCPUs (AMD EPYC).", "Our DFT code, r²SCAN single point, 2 runs (8 atoms): 9 s (75 k-points) and 13 s (200 k-points) on 4 vCPUs (AMD EPYC).", "Our DFT code, r²SCAN single point with band energies, 2 runs (8 atoms, 75 k-points): 9 s (bands at 3 k-points) and 21 s (bands at 49 k-points) on 4 vCPUs (AMD EPYC).", "Our DFT code, HSE06 single point with band energies (8 atoms, 75 k-points, bands at 1 k-point): 51 s on 16 vCPUs (AMD EPYC).", "Our DFT code, r²SCAN single point with band energies (8 atoms, 5×5×5 k-mesh, bands at 4 k-points): 11 s on 4 vCPUs (AMD EPYC).", "Our DFT code, r²SCAN DFPT Γ-point phonons, permittivity and Born charges with their ground state (8 atoms, 75 k-points, 6×6×6 k-mesh for the density and further k-points of its own for the field's response): 40 s on 16 vCPUs (AMD EPYC).", "pydefect, finite-size charge corrections, 17 runs: 1 to 3 s each on 4 vCPUs (AMD EPYC), summing to 35 s.", "Its runs, timed or not, include those on the perfect crystal, and the semilocal search for the defect's structures."]}}